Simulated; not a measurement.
{"formula": "Hf4Ti3Nb", "space_group": "Pmm2", "property": "electric field gradients and quadrupole couplings", "method": {"name": "r²SCAN", "program": "dft", "known_error": "In our tests on 74 crystals, 83 quadrupole couplings of various elements lay typically 10% from the measured ones, and within 25% four times in five, though small ones can be far off."}, "notes": ["The gradients are for atoms at rest. Vzz is the tensor's principal value of largest size. A coupling is the size of eQVzz/h, for the isotope's tabulated quadrupole moment Q (Stone, IAEA, INDC(NDS)-0833, 2021). A site's number counts its element's sites in the structure's order.", "Spin–orbit coupling is left out, which can move the gradients at and beside Hf. In our tests it moved some heavy elements' by next to nothing, and Bi's in Bi₂Se₃ by over half."], "values": {"sites": {"Hf1": {"Vzz_1e21_V_per_m2": 9.6, "asymmetry": 0.58, "isotope": "177Hf", "quadrupole_coupling_size_MHz": 782, "highest_NQR_line_MHz": 162}, "Hf2": {"Vzz_1e21_V_per_m2": 5.91, "asymmetry": 0.13, "isotope": "177Hf", "quadrupole_coupling_size_MHz": 482, "highest_NQR_line_MHz": 103}, "Hf3": {"Vzz_1e21_V_per_m2": 10.1, "asymmetry": 0.04, "isotope": "177Hf", "quadrupole_coupling_size_MHz": 822, "highest_NQR_line_MHz": 176}, "Hf4": {"Vzz_1e21_V_per_m2": 9.58, "asymmetry": 0.02, "isotope": "177Hf", "quadrupole_coupling_size_MHz": 781, "highest_NQR_line_MHz": 167}, "Ti1": {"Vzz_1e21_V_per_m2": -0.67, "asymmetry": 0.15, "isotope": "49Ti", "quadrupole_coupling_size_MHz": 4.02, "highest_NQR_line_MHz": 0.859}, "Ti2": {"Vzz_1e21_V_per_m2": -0.46, "asymmetry": 0.49, "isotope": "49Ti", "quadrupole_coupling_size_MHz": 2.73, "highest_NQR_line_MHz": 0.571}, "Ti3": {"Vzz_1e21_V_per_m2": 1.35, "asymmetry": 0.31, "isotope": "49Ti", "quadrupole_coupling_size_MHz": 8.05, "highest_NQR_line_MHz": 1.71}, "Nb": {"Vzz_1e21_V_per_m2": -2.84, "asymmetry": 0.01, "Vzz_axis": "along a (towards a neighbouring Nb)", "isotope": "93Nb", "quadrupole_coupling_size_MHz": 22.0, "highest_NQR_line_MHz": 3.67}}}, "structure": {"cell": {"a": 3.009, "b": 4.714, "c": 11.239}, "sites": [["Hf", "1a", 0, 0, 0], ["Hf", "1b", 0, 0.5, 0.3582], ["Hf", "1c", 0.5, 0, 0.5025], ["Hf", "1d", 0.5, 0.5, 0.8521], ["Ti", "1a", 0, 0, 0.74], ["Ti", "1b", 0, 0.5, 0.6171], ["Ti", "1c", 0.5, 0, 0.2434], ["Nb", "1d", 0.5, 0.5, 0.1122]], "relaxed_in": "r²SCAN", "starting_structure": "a calculated one from the Alexandria database"}, "ground_state": {"method": "r²SCAN", "program": "dft", "energy_above_hull_meV_per_atom": 55, "magnetic_order": "none"}, "notes_on_the_results": {"notes": ["By Löwdin's projections, Nb's d orbitals hold 4.53 electrons, and dxy + dx²−y² − (dxz + dyz)/2 − dz² is +0.19, with z along the axis of Vzz. These counts move charge from anions to cations, so they compare only between sites with like neighbours, and to about 0.03 electron. A positive imbalance makes Vzz more positive, but uneven p orbitals, which aren't counted, often outweigh it.", "At Hf1, Hf2, Hf3, Hf4, Ti1, Ti2 and Ti3, a coarser mesh of k-points may change the gradient by up to a quarter, or by 0.04 × 10²¹ V/m² where it is small."]}, "run_times": {"this_property": ["r²SCAN single point with electric field gradients, 2 runs (8 atoms): 24 s (1,200 k-points) and 66 s (2,470 k-points) on 16 vCPUs.", "r²SCAN single point (8 atoms, 576 k-points): 59 s on 4 vCPUs (AMD EPYC).", "Together these used 28 vCPU-minutes."]}}